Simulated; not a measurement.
{"formula": "Sr2NiMoO6", "space_group": "P2_1/c", "property": "altermagnetism and spin splitting", "method": {"name": "r²SCAN+U (U = 2.4 eV on Ni and 2.7 eV on Mo)", "program": "dft", "known_error": "Its classing of a given order agreed with a second analysis for all 137 antiferromagnets in our tests, so it is as sure as the calculated order and structure."}, "notes": ["The remaining notes are on the crystal's structure and ground state.", "In our tests on oxides of divalent Mn or Ni, the gap in r²SCAN with a U was mostly too narrow, by up to 1.8 eV.", "r²SCAN+U can choose the wrong magnetic order, or give one to a crystal that really has none."], "values": {"is_altermagnet": false, "largest_spin_moment_within_a_sphere_μB": 1.7, "best_other_order_less_best_altermagnet_meV_per_magnetic_atom": -14}, "measured": ["Measured on Sr2NiMoO6 (I4/m): ordered moment 1.88 μB (for Ni, at 20 K, by neutron diffraction, on a powder).", "Measured on Sr2NiMoO6 (I4/m): ordered moment 1.92 μB (for Ni, 2 K, neutron powder diffraction)."], "structure": {"cell": {"a": 5.588, "b": 5.557, "c": 9.639, "beta": 125.39}, "sites": [["Sr", "4e", 0.2515, 0.0105, 0.7495], ["Ni", "2a", 0, 0, 0], ["Mo", "2d", 0.5, 0, 0.5], ["O", "4e", 0.2125, 0.0032, 0.2589], ["O", "4e", 0.2683, 0.7265, 0.024], ["O", "4e", 0.299, 0.2426, 0.024]], "relaxed_in": "r²SCAN+U (U = 2.4 eV on Ni and 2.7 eV on Mo)", "starting_structure": "a calculated one from the Alexandria database"}, "ground_state": {"method": "r²SCAN+U", "program": "dft", "energy_above_hull_meV_per_atom": 0, "magnetic_order": "antiferromagnetic"}, "notes_on_the_results": {"notes": ["In the calculated order, spins are opposed in 2/5 of the Ni–Ni pairs at 5.56 Å and in all at 5.59 Å. The real crystal's pattern can be another.", "It isn't an altermagnet, since a translation takes one spin's atoms to the other's, which makes the two spins' bands the same at every k-point. Of the orders that were searched, the best altermagnet lies 14 meV per Ni higher. That compares the best order of each sort on the structure and k-points of the search's rougher runs, and so leaves out what each gains by relaxing."]}}